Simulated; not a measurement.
{"film": "amorphous In–Zn oxide (In:Zn = 1:3)", "defect": "one H in an oxygen vacancy", "method": "Plane-wave PAW DFT in VASP 6.6.1, with the potentials In_d, Ga_d_GW, Zn, O and H, at 450 eV, in a periodic amorphous cell of about 72 metal atoms, made self-consistent at the one k-point (¼, ¼, ¼). Each run begins with a rough one in PBEsol, which in a charged cell gives a BRMIX warning, as it starts from neutral atoms. Every run is a single point at a structure that r²SCAN relaxed in our DFT code, in a cell that a learned potential had quenched. A defect's structure is a minimum from a search about one site. It needn't be the lowest there, nor its charge the stable one. The cell has one defect for about 100 O, and a uniform background cancels any charge. Its O are matched to the perfect film's by the least movement, which also names any vacant site, and a distance from the defect is from the nearest of that site and its H. r²SCAN and LAK are meta-GGAs, and HSE06 is a screened hybrid. A hyperfine coupling, as ESR or ENDOR sees it, is between the cell's one unpaired electron and a nucleus, with the atoms at rest, scalar relativity and no spin–orbit coupling. It has an isotropic (Fermi contact) part and a dipolar one, and its principal values include both. The core's polarisation is included for O, and left out for the metals. The nuclear g-factors are 5.586 for ¹H, −0.758 for ¹⁷O, 1.231 for ¹¹⁵In, 1.344 for ⁶⁹Ga and 0.350 for ⁶⁷Zn, from PySCF's table. An atom's spin is that within its own sphere, so the atoms' spins add up to less than one, and H's small sphere holds only about 37% of a neutral H atom's. The spread is the share of the atoms over which the spin lies, by the participation ratio of their spins' sizes. The pattern's standard deviation is that in field of all the ESR lines together, resolved splittings included, from the couplings of all the cell's In, Ga and H, taken as those isotopes, over all directions, at a g of 2 and in a much greater field. It isn't one line's width, and where one nucleus gives most of it, ESR may see separate lines. In, Ga and Zn count as bonded to O within 2.65, 2.35 and 2.5 Å, and to H within 2.45, 2.2 and 2.25, and H to O within 1.3.", "film's_making": "The film is modelled by 7 cubic, periodic and stoichiometric cells of 153 atoms, with no surface and no hydrogen of their own. A learned potential cooled each from a melt, at 30 K/ps from 1,900 to 700 K, at no pressure. Most compositions were cooled more slowly, but those like this one then tend to crystallise. 3 more of this film's cells were dropped for beginning to crystallise. r²SCAN relaxed the cells to zero pressure, though a cube keeps a shear stress of about 1 GPa, and aged them: it put a vacancy (neutral, and +2) or a proton at each O, or a hydride beside each metal atom, relaxed, undid that and relaxed again, and kept any form that was over 0.04 eV lower with no O–O or metal–metal bond. A wider search can still find lower ones. A sputtered or ALD film isn't made so, and its structure may differ.", "known_errors": "Such a form is almost never the stable one, and many sites have none. Of about 2,100, 99% lay over the mean of the two neighbouring charges in HSE06, and a neutral H atom by 1.7 to 3.2 eV. In eight small radicals in r²SCAN, each element's largest principal values were on average within 3% of those of PySCF with all electrons. In another, whose spin lies in a p orbital of O, r²SCAN's isotropic part there was 50% too large, and HSE06's 4%. At a Zn with spin in its d shell, the core's term that is left out can exceed the isotropic coupling. In six defects' cells in r²SCAN, four k-points moved the largest isotropic coupling by at most 3%, though in three the gap closed, so a larger cell, which wasn't tried, might not hold the electron so. LAK's and HSE06's values are at r²SCAN's structure, and would differ at their own. No second code has repeated a film.", "lab_check": "Against the largest principal values at ten nuclei, of interstitial Zn in ZnSe, H in CaF₂, muonium in MgO and the radicals ZnH, GaO and InO, HSE06's median miss was 5%, with eight within 30%, which passes our bars of 15% and three quarters. r²SCAN's was 5%, and LAK's 6%. But the only Ga and In among them, in GaO and InO, were 46 and 68% too small in HSE06, 30 and 44% in r²SCAN, and 10 and 12% in LAK. We found no measured coupling of a vacancy, or in a film.", "series": "Hyperfine couplings: single H atoms in oxygen vacancies in amorphous In–Zn oxide (In:Zn = 1:3)", "cell": {"name": "cell 4, site 120", "atoms_with_no_defect": "In18 Zn54 O81", "side_Å": 12.36, "film's_density_g/cm³": 6.03}, "charge": "0", "hydrogen_is": "H on metal", "metals_about_the_vacant_site_in_the_perfect_film": "In2Zn2", "atoms_within_4_Å_of_the_defect_or_described_below,_by_their_numbers_in_this_cell,_xyz_in_Å": "the vacant site: 0.22 -0.79 0.37; H 152: 0.00 0.00 0.00; Zn 71: -0.76 1.32 0.56; O 118: 0.91 -2.34 0.10; In 6: -0.20 -1.25 -1.51; Zn 38: -0.40 -2.43 1.58; In 0: 2.73 -1.33 -0.09; Zn 22: 0.81 2.07 -1.38; O 140: -0.56 1.00 -2.40; O 75: 0.31 1.63 2.12; Zn 30: 0.93 -0.16 2.92; O 151: 2.61 -0.36 1.89; O 76: 1.89 -0.80 -2.03; O 112: -2.36 -1.14 -1.24; O 86: -2.55 1.50 -0.11; O 136: -2.29 -2.22 1.17; O 114: 2.57 1.60 -0.30; O 74: -0.04 -1.73 3.35; Zn 65: -3.05 -0.44 0.63; Zn 56: 2.26 1.67 1.55; O 78: -0.15 3.33 -0.18; O 94: -0.82 -3.54 -1.52; In 4: -2.70 0.78 -2.12; Zn 67: 0.48 -4.30 -0.32; O 142: -0.21 -4.45 1.50; In 3: -2.67 -3.21 -0.69; Zn 23: 4.27 -4.05 -0.12; In 5: -5.93 -4.23 -2.14; Zn 25: 4.71 6.07 2.85; O 132: 4.56 -0.72 -0.85", "about_this_form": ["In r²SCAN this form's highest filled level lies over the conduction edge or within 0.3 eV of it, so in a larger cell the band may take its electrons."], "electrons": "one more than O²⁻, OH⁻, H⁻ and H₂ need", "spin's_spread": {"r²SCAN": 0.091, "LAK": 0.081, "HSE06": 0.069}, "atom_with_the_most_spin_in_its_sphere": {"r²SCAN": "Zn 23", "LAK": "Zn 23", "HSE06": "In 0"}, "nuclei,_which_are_any_H_and_the_atoms_with_the_most_spin_or_contact_density": [{"nucleus": "¹H of atom 152", "neighbours_(and_how_many_O_each_metal_has)": "Zn at 1.62 Å (3 O), In at 1.97 Å (6 O); nearest O at 2.52 and 2.67 Å", "spin_in_s,_p_and_d": {"r²SCAN": "0.004 0.000 0.000", "LAK": "0.003 0.000 0.000", "HSE06": "0.003 0.000 0.000"}, "isotropic_coupling_MHz": {"r²SCAN": 14.7, "LAK": 11.7, "HSE06": 11.0}, "principal_values_MHz": {"r²SCAN": [13.8, 14.3, 16.1], "LAK": [10.7, 11.2, 13.2], "HSE06": [10.0, 10.5, 12.5]}}, {"nucleus": "⁶⁷Zn of atom 23", "neighbours": "O at 1.96, 1.97 and 2.10 Å; nearest metal In at 2.96 Å", "from_the_defect_Å": 5.23, "in_the_perfect_film": "O at 1.98, 2.02, 2.03 and 2.13 Å; nearest metal Zn at 2.91 Å", "moved_from_there_Å": 0.14, "spin_in_s,_p_and_d": {"r²SCAN": "0.048 0.033 0.009", "LAK": "0.050 0.036 0.009", "HSE06": "0.052 0.034 0.009"}, "isotropic_coupling_MHz": {"r²SCAN": 221, "LAK": 221, "HSE06": 228}, "principal_values_MHz": {"r²SCAN": [213, 216, 234], "LAK": [212, 215, 237], "HSE06": [220, 223, 243]}}, {"nucleus": "¹¹⁵In of atom 0", "neighbours": "O at 2.07, 2.09, 2.18 and 2.21 Å; nearest metal Zn at 2.99 Å", "from_the_defect_Å": 2.61, "in_the_perfect_film": "O at 2.08, 2.14, 2.16, 2.17, 2.30 and 2.41 Å; nearest metal Zn at 3.11 Å", "moved_from_there_Å": 0.47, "spin_in_s,_p_and_d": {"r²SCAN": "0.034 0.034 0.013", "LAK": "0.034 0.039 0.013", "HSE06": "0.044 0.038 0.014"}, "isotropic_coupling_MHz": {"r²SCAN": 1022, "LAK": 1004, "HSE06": 1223}, "principal_values_MHz": {"r²SCAN": [978, 982, 1107], "LAK": [953, 955, 1102], "HSE06": [1173, 1175, 1320]}}, {"nucleus": "¹⁷O of atom 132", "neighbours_(and_how_many_O_each_metal_has)": "Zn at 1.91 Å (4 O), Zn at 1.96 Å (4 O), In at 2.07 Å (4 O)", "from_the_defect_Å": 4.51, "in_the_perfect_film": "Zn at 1.87 Å (4 O), Zn at 1.96 Å (4 O), In at 2.08 Å (6 O)", "moved_from_there_Å": 0.25, "spin_in_s,_p_and_d": {"r²SCAN": "0.006 0.058 0.000", "LAK": "0.006 0.063 0.000", "HSE06": "0.007 0.061 0.000"}, "isotropic_coupling_MHz": {"r²SCAN": -50.3, "LAK": -53.6, "HSE06": -55.2}, "principal_values_MHz": {"r²SCAN": [-39.1, -39.4, -72.5], "LAK": [-42.1, -42.7, -76.0], "HSE06": [-43.0, -43.1, -79.4]}}, {"nucleus": "¹⁷O of atom 118", "neighbours_(and_how_many_O_each_metal_has)": "Zn at 1.98 Å (4 O), Zn at 2.05 Å (4 O), In at 2.09 Å (4 O), In at 2.25 Å (6 O)", "from_the_defect_Å": 1.72, "in_the_perfect_film": "Zn at 2.02 Å (4 O), Zn at 2.03 Å (4 O), Zn at 2.08 Å (4 O), In at 2.17 Å (6 O)", "moved_from_there_Å": 1.73, "spin_in_s,_p_and_d": {"r²SCAN": "0.007 0.050 0.000", "LAK": "0.007 0.056 0.000", "HSE06": "0.008 0.050 0.000"}, "isotropic_coupling_MHz": {"r²SCAN": -60.7, "LAK": -64.9, "HSE06": -70.3}, "principal_values_MHz": {"r²SCAN": [-50.9, -51.1, -80.0], "LAK": [-54.9, -55.4, -84.5], "HSE06": [-59.8, -60.1, -90.9]}}, {"nucleus": "⁶⁷Zn of atom 25", "neighbours": "O at 1.94, 1.96, 2.03 and 2.19 Å; nearest metal Zn at 3.08 Å", "from_the_defect_Å": 7.52, "in_the_perfect_film": "O at 1.95, 1.99, 2.01 and 2.05 Å; nearest metal Zn at 3.05 Å", "moved_from_there_Å": 0.04, "spin_in_s,_p_and_d": {"r²SCAN": "0.004 0.003 0.002", "LAK": "0.004 0.003 0.002", "HSE06": "0.004 0.003 0.001"}, "isotropic_coupling_MHz": {"r²SCAN": 19.4, "LAK": 16.2, "HSE06": 16.6}, "principal_values_MHz": {"r²SCAN": [18.5, 19.0, 20.8], "LAK": [15.3, 15.7, 17.7], "HSE06": [15.8, 16.1, 17.9]}}, {"nucleus": "¹¹⁵In of atom 5", "neighbours": "O at 2.15, 2.17, 2.17, 2.18, 2.26 and 2.37 Å; nearest metal Zn at 2.96 Å", "from_the_defect_Å": 7.48, "in_the_perfect_film": "O at 2.16, 2.18, 2.18, 2.20, 2.23 and 2.34 Å; nearest metal Zn at 3.03 Å", "moved_from_there_Å": 0.08, "spin_in_s,_p_and_d": {"r²SCAN": "0.003 0.000 0.000", "LAK": "0.002 0.000 0.000", "HSE06": "0.003 0.000 0.000"}, "isotropic_coupling_MHz": {"r²SCAN": 88.6, "LAK": 65.2, "HSE06": 78.2}, "principal_values_MHz": {"r²SCAN": [88.2, 88.5, 89.0], "LAK": [64.9, 65.2, 65.5], "HSE06": [77.9, 78.1, 78.8]}}], "ESR_pattern's_standard_deviation_mT": {"whole": {"r²SCAN": 106.2, "LAK": 103.8, "HSE06": 126.2}, "without_the_nucleus_that_adds_most": {"r²SCAN": 15.3, "LAK": 10.6, "HSE06": 12.1}}, "run_times": ["r²SCAN single point with spin, and hyperfine couplings, in VASP (153 atoms): 1,745 s on 16 vCPUs (AMD EPYC).", "LAK single point with spin, and hyperfine couplings, in VASP (153 atoms): 1,487 s on 16 vCPUs (AMD EPYC).", "HSE06 single point with spin, and hyperfine couplings, in VASP (153 atoms): 2,064 s on 32 vCPUs (Intel Xeon)."]}